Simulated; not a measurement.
{"material": "In(101) on Sc-ended ScB₂(0001) (aluminium diboride structure)", "family": "metal films on borides", "design": {"metal": "In(101)", "substrate": "ScB2(0001):Sc"}, "interface": "In(101) on Sc-ended ScB₂(0001) (aluminium diboride structure)", "metal_structure": "body-centred tetragonal", "model": "A clean film on a clean face, at 0 K. It is strained to a common cell with at least six of its atoms to a layer, and never to a smaller one or a multiple of that, even where the two lattices match, so it usually meets the face at many different sites. The work of adhesion is the work to part them, or twice the metal's surface energy if that is less. The contact angle follows from it by the Young–Dupré equation.", "method": "r²SCAN+rVV10 with PAW at 450 eV, in the DFT code. The learned potential PET-MAD searched for the face's reconstruction and the film's placing, and DFT relaxed the lowest that it found, with the ceramic's lower half held and the film's outer layers rigid. There is no dipole correction. Each material's crystal and surface energy, and an insulator's band edges, were calculated once beforehand, and aren't among this design's timed runs.", "check_against_measurements": {"summary": "The work of adhesion was compared with published wetting, mostly read at second hand (Samsonov 1973, Passerone 2006 and 2007, and others). Nearly all is of liquid drops, whose works were divided by 0.78, the median ratio of the liquids' measured tensions to the calculated surface energies. On 18 pairs, changes were 1.21 J/m² off, against 1.36 for predicting none. All 18 were calculated to wet fully, though 13 were measured at over 90°, perhaps on oxidised faces. Each value is then twice the metal's surface energy, whatever the substrate. With one disputed pair, Cu on TiB₂, the method is no better than predicting no change. The height is unchecked. Those pairs are all on TiB₂, ZrB₂ and HfB₂, so the other borides are unchecked, as are films of Sb, Bi and compounds.", "properties": {"work of adhesion": {"bar": "missed, with an error in a change of 1.21 J/m² where at most 0.45 was allowed, and 55% of signs right where 80% were needed", "least_change_taken_as_resolved": "1.3 J/m²"}}}, "warnings": ["This face's ending names its highest atoms, or an ionic crystal's highest cation, which needn't make up its whole outer plane."], "caution": "Some of these results are doubtful; see the notes after them.", "work_of_adhesion_J_per_m2": 1.03, "work_to_part_J_per_m2": 2.33, "work_to_part_before_sides_relax_J_per_m2": 2.42, "work_to_part_by_PET_MAD_J_per_m2": 2.16, "given_back_as_sides_relax_J_per_m2": {"film": 0.08, "ceramic": 0.01}, "contact_angle_degrees": 0, "metal_surface_energy_J_per_m2": 0.52, "ceramic_surface_energy_mean_of_both_faces_J_per_m2": 3.67, "first_layer_above_highest_ceramic_atom_angstrom": 2.53, "first_layer_to_nearest_ceramic_atom": {"In–B": {"least_angstrom": 4.22, "mean_angstrom": 4.23, "film_atoms": 8, "film_atoms_near_the_least": 8, "near_means_within_angstrom": 0.35}, "In–Sc": {"least_angstrom": 3.06, "mean_angstrom": 3.09, "film_atoms": 8, "film_atoms_near_the_least": 8, "near_means_within_angstrom": 0.35}}, "in_the_top_angstrom_of_a_cell_of_the_bare_face": "1 Sc", "area_angstrom2": 76.8, "film_principal_strains": [0.0497, -0.037], "angle_as_laid_between_film_shortest_in_plane_bond_and_face_shortest_repeat_degrees": 19.1, "k_mesh": [3, 3, 1], "crystals": ["ScB₂ is indexed in P6/mmm, with a = 3.139 Å, c = 3.518 Å, as DFT relaxed it. It started from the Crystallography Open Database's entry 1510831, which PET-MAD relaxed first."], "structure_relaxed_by_PET_MAD": {"cell_angstrom": [[-1.57, 8.156, 0.0], [-9.418, 0.0, 0.0], [0.0, 0.0, 30.252]], "elements": ["B", "B", "B", "B", "B", "B", "B", "B", "B", "B", "B", "B", "B", "B", "B", "B", "B", "B", "Sc", "Sc", "Sc", "Sc", "Sc", "Sc", "Sc", "Sc", "Sc", "B", "B", "B", "B", "B", "B", "B", "B", "B", "B", "B", "B", "B", "B", "B", "B", "B", "B", "Sc", "Sc", "Sc", "Sc", "Sc", "Sc", "Sc", "Sc", "Sc", "B", "B", "B", "B", "B", "B", "B", "B", "B", "B", "B", "B", "B", "B", "B", "B", "B", "B", "Sc", "Sc", "Sc", "Sc", "Sc", "Sc", "Sc", "Sc", "Sc", "In", "In", "In", "In", "In", "In", "In", "In", "In", "In", "In", "In", "In", "In", "In", "In", "In", "In", "In", "In", "In", "In", "In", "In", "In", "In", "In", "In", "In", "In", "In", "In"], "positions_angstrom": [[-6.283, 1.812, 5.5], [-7.852, 4.531, 5.5], [-9.422, 7.249, 5.5], [-3.143, 1.812, 5.5], [-4.713, 4.531, 5.5], [-6.283, 7.249, 5.5], [-9.422, 1.812, 5.5], [-1.574, 4.531, 5.5], [-3.143, 7.249, 5.5], [-4.71, 0.903, 5.5], [-6.279, 3.622, 5.5], [-7.849, 6.34, 5.5], [-1.57, 0.903, 5.5], [-3.14, 3.622, 5.5], [-4.71, 6.34, 5.5], [-7.849, 0.903, 5.5], [-9.419, 3.622, 5.5], [-1.57, 6.34, 5.5], [-7.85, 8.155, 7.097], [-7.85, 2.717, 7.097], [-9.42, 5.436, 7.097], [-4.711, 8.155, 7.097], [-4.711, 2.717, 7.097], [-6.28, 5.436, 7.097], [-1.571, 8.155, 7.097], [-1.571, 2.717, 7.097], [-3.141, 5.436, 7.097], [-6.279, 1.812, 8.917], [-7.849, 4.531, 8.917], [-9.418, 7.25, 8.917], [-3.139, 1.812, 8.917], [-4.709, 4.531, 8.917], [-6.279, 7.25, 8.917], [-9.418, 1.812, 8.917], [-1.57, 4.531, 8.917], [-3.139, 7.25, 8.917], [-4.709, 0.906, 8.917], [-6.279, 3.625, 8.917], [-7.849, 6.344, 8.917], [-1.57, 0.906, 8.917], [-3.139, 3.625, 8.917], [-4.709, 6.344, 8.917], [-7.849, 0.906, 8.917], [-9.418, 3.625, 8.917], [-1.57, 6.344, 8.917], [-6.281, 0.003, 10.673], [-7.85, 2.723, 10.673], [-9.421, 5.44, 10.672], [-3.141, 0.002, 10.673], [-4.711, 2.722, 10.674], [-6.28, 5.44, 10.673], [-0.003, 0.002, 10.672], [-1.572, 2.722, 10.673], [-3.141, 5.44, 10.675], [-6.282, 1.814, 12.474], [-7.852, 4.532, 12.463], [-9.425, 7.249, 12.458], [-3.143, 1.813, 12.463], [-4.711, 4.531, 12.468], [-6.281, 7.247, 12.459], [-9.425, 1.812, 12.46], [-1.573, 4.531, 12.466], [-3.144, 7.249, 12.467], [-4.708, 0.904, 12.465], [-6.28, 3.629, 12.468], [-7.85, 6.344, 12.469], [-1.573, 0.906, 12.468], [-3.143, 3.623, 12.473], [-4.71, 6.343, 12.471], [-7.858, 0.904, 12.464], [-9.42, 3.625, 12.47], [-1.574, 6.343, 12.469], [-6.288, -0.004, 14.147], [-7.857, 2.723, 14.155], [-9.418, 5.442, 14.174], [-3.15, 0.005, 14.18], [-4.705, 2.723, 14.169], [-6.279, 5.436, 14.19], [-0.004, 0.006, 14.186], [-1.57, 2.724, 14.175], [-3.138, 5.437, 14.191], [-10.941, 9.964, 16.677], [-12.513, 12.736, 16.698], [-15.769, 12.645, 16.722], [-14.141, 15.383, 16.735], [-17.31, 15.524, 16.659], [-18.795, 12.603, 16.681], [-14.186, 9.99, 16.69], [-20.316, 15.498, 16.676], [-13.002, 9.156, 19.346], [-15.763, 11.116, 19.322], [-19.138, 10.238, 19.358], [-15.345, 14.292, 19.395], [-18.541, 13.277, 19.504], [-12.574, 12.235, 19.551], [-18.094, 16.332, 19.384], [-21.373, 15.283, 19.423], [-11.481, 8.812, 22.053], [-14.228, 10.851, 22.053], [-17.564, 9.831, 22.053], [-13.639, 13.91, 22.053], [-16.975, 12.89, 22.053], [-20.311, 11.87, 22.053], [-16.386, 15.949, 22.053], [-19.722, 14.929, 22.053], [-12.398, 10.544, 24.752], [-15.144, 12.583, 24.752], [-18.48, 11.564, 24.752], [-14.556, 15.642, 24.752], [-17.892, 14.622, 24.752], [-21.227, 13.603, 24.752], [-15.733, 9.524, 24.752], [-20.638, 16.661, 24.752]]}, "structure_relaxed_by_DFT": {"cell_angstrom": [[-1.57, 8.156, 0.0], [-9.418, 0.0, 0.0], [0.0, 0.0, 30.252]], "elements": ["B", "B", "B", "B", "B", "B", "B", "B", "B", "B", "B", "B", "B", "B", "B", "B", "B", "B", "Sc", "Sc", "Sc", "Sc", "Sc", "Sc", "Sc", "Sc", "Sc", "B", "B", "B", "B", "B", "B", "B", "B", "B", "B", "B", "B", "B", "B", "B", "B", "B", "B", "Sc", "Sc", "Sc", "Sc", "Sc", "Sc", "Sc", "Sc", "Sc", "B", "B", "B", "B", "B", "B", "B", "B", "B", "B", "B", "B", "B", "B", "B", "B", "B", "B", "Sc", "Sc", "Sc", "Sc", "Sc", "Sc", "Sc", "Sc", "Sc", "In", "In", "In", "In", "In", "In", "In", "In", "In", "In", "In", "In", "In", "In", "In", "In", "In", "In", "In", "In", "In", "In", "In", "In", "In", "In", "In", "In", "In", "In", "In", "In"], "positions_angstrom": [[-6.283, 1.812, 5.5], [-7.852, 4.531, 5.5], [-9.422, 7.249, 5.5], [-3.143, 1.812, 5.5], [-4.713, 4.531, 5.5], [-6.283, 7.249, 5.5], [-9.422, 1.812, 5.5], [-1.574, 4.531, 5.5], [-3.143, 7.249, 5.5], [-4.71, 0.903, 5.5], [-6.279, 3.622, 5.5], [-7.849, 6.34, 5.5], [-1.57, 0.903, 5.5], [-3.14, 3.622, 5.5], [-4.71, 6.34, 5.5], [-7.849, 0.903, 5.5], [-9.419, 3.622, 5.5], [-1.57, 6.34, 5.5], [-7.85, 8.155, 7.097], [-7.85, 2.717, 7.097], [-9.42, 5.436, 7.097], [-4.711, 8.155, 7.097], [-4.711, 2.717, 7.097], [-6.28, 5.436, 7.097], [-1.571, 8.155, 7.097], [-1.571, 2.717, 7.097], [-3.141, 5.436, 7.097], [-6.279, 1.812, 8.917], [-7.849, 4.531, 8.917], [-9.418, 7.25, 8.917], [-3.139, 1.812, 8.917], [-4.709, 4.531, 8.917], [-6.279, 7.25, 8.917], [-9.418, 1.812, 8.917], [-1.57, 4.531, 8.917], [-3.139, 7.25, 8.917], [-4.709, 0.906, 8.917], [-6.279, 3.625, 8.917], [-7.849, 6.344, 8.917], [-1.57, 0.906, 8.917], [-3.139, 3.625, 8.917], [-4.709, 6.344, 8.917], [-7.849, 0.906, 8.917], [-9.418, 3.625, 8.917], [-1.57, 6.344, 8.917], [-6.281, -0.001, 10.658], [-7.851, 2.718, 10.658], [-9.421, 5.438, 10.659], [-3.14, -0.001, 10.657], [-4.71, 2.718, 10.66], [-6.28, 5.438, 10.656], [-0.002, -0.001, 10.657], [-1.571, 2.718, 10.659], [-3.141, 5.437, 10.658], [-6.281, 1.811, 12.463], [-7.85, 4.53, 12.442], [-9.424, 7.25, 12.443], [-3.142, 1.81, 12.444], [-4.712, 4.532, 12.444], [-6.281, 7.247, 12.443], [-9.421, 1.81, 12.444], [-1.573, 4.534, 12.446], [-3.143, 7.251, 12.452], [-4.711, 0.904, 12.443], [-6.282, 3.625, 12.447], [-7.852, 6.341, 12.445], [-1.574, 0.903, 12.447], [-3.143, 3.626, 12.451], [-4.713, 6.343, 12.448], [-7.855, 0.903, 12.444], [-9.422, 3.624, 12.448], [-1.576, 6.343, 12.448], [-6.285, -0.012, 14.116], [-7.86, 2.72, 14.122], [-9.419, 5.438, 14.136], [-3.152, 0.005, 14.141], [-4.702, 2.722, 14.126], [-6.285, 5.431, 14.143], [-0.001, 0.003, 14.148], [-1.571, 2.722, 14.134], [-3.147, 5.437, 14.147], [-10.953, 9.965, 16.664], [-12.548, 12.726, 16.665], [-15.804, 12.636, 16.682], [-14.154, 15.38, 16.721], [-17.306, 15.496, 16.658], [-18.831, 12.642, 16.669], [-14.216, 9.978, 16.679], [-20.332, 15.487, 16.664], [-13.032, 9.168, 19.376], [-15.781, 11.096, 19.31], [-19.198, 10.279, 19.37], [-15.439, 14.291, 19.425], [-18.591, 13.267, 19.54], [-12.633, 12.276, 19.573], [-18.244, 16.341, 19.378], [-21.458, 15.322, 19.436], [-11.434, 8.805, 22.094], [-14.181, 10.844, 22.094], [-17.516, 9.824, 22.094], [-13.592, 13.902, 22.094], [-16.928, 12.883, 22.094], [-20.263, 11.863, 22.094], [-16.339, 15.942, 22.094], [-19.674, 14.922, 22.094], [-12.35, 10.537, 24.793], [-15.097, 12.576, 24.793], [-18.433, 11.556, 24.793], [-14.508, 15.635, 24.793], [-17.844, 14.615, 24.793], [-21.18, 13.596, 24.793], [-15.686, 9.517, 24.793], [-20.591, 16.654, 24.793]]}, "work_of_adhesion_is_capped": "The calculated work to part is larger than the metal's own work of cohesion, so the work of adhesion is the latter. The work to part is the interface's, and a margin of under about 0.1 J/m² doesn't settle which would break first.", "notes_on_the_results": {"warnings": ["The first layer's atoms have moved sideways against one another by 1.2 Å in rms, so that layer has turned or rearranged under the rest of the film, and the results are for that structure. In PET-MAD this placing takes 2.16 J/m² to part, against a median of 2.16 for all 16.", "Relaxed from where they part, the two sides would give 2.39 J/m². The work to part is less, since a side lies lower when it's relaxed as it was first made."]}, "run_times": ["search of a film's placings with PET-MAD (113 atoms): 99 s on 16 vCPUs (AMD EPYC).", "r²SCAN+rVV10 relaxation of a slab, 5 runs (32 to 113 atoms): 39 to 335 s each on 16 vCPUs (AMD EPYC, Intel Xeon)."]}